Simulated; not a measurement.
{"formula": "RbPrSe2", "space_group": "R-3m", "property": "effective masses", "method": {"name": "r²SCAN+rVV10 without spin–orbit coupling or phonons, as the bare bands' conductivity masses, averaged over each edge's carriers at 300 K", "program": "Our DFT code and BoltzTraP2 26.3.1", "known_error": "We have no test with 4f electrons in the core, and in our tests against HSE06 with spin–orbit coupling, r²SCAN's mean masses were 8% off for the electrons of 12 semiconductors and 13% off for the holes of nine, which were mostly too light."}, "notes": ["A carrier's mass is the harmonic mean over directions.", "The distance to the next band is the least at one k-point, among the states within 0.1 eV of the edge.", "Real 4f levels, which are left out, can lie within the gap, and then take the place of a band edge.", "Spin–orbit coupling splits a degenerate valence top, and can make the holes' density-of-states mass lighter.", "Coordinates of k are in the reciprocal axes of the conventional cell.", "The remaining notes are on the crystal's structure and ground state.", "Pr is calculated as trivalent, with its 4f electrons held in the core, so their moment and levels are left out. Its PAW file is pslibrary's, regenerated with an added f projector that was set by agreement with VASP.", "The gap in r²SCAN+rVV10 is usually too narrow, but the 4f levels that are left out, above all Pr's and Tb's, can really lie inside a wide gap, and make the real one narrower still."], "values": {"electron_mass_mₑ": 0.53, "electron_masses_by_direction_mₑ": {"in the ab plane": 0.47, "along c": 0.71}, "electron_density_of_states_mass_mₑ": 1.3, "effective_density_of_conduction_states_at_300_K_per_cm3": 3.8e+19, "conduction_bottom_at": "zone-boundary point k = (0, 0.5, 1)", "distance_to_the_next_conduction_band_eV": 2.24, "hole_mass_mₑ": 0.76, "hole_masses_by_direction_mₑ": {"in the ab plane": 0.56, "along c": 3.0}, "hole_density_of_states_mass_mₑ": 1.5, "effective_density_of_valence_states_at_300_K_per_cm3": 4.5e+19, "valence_top_at": "Γ", "distance_to_the_next_valence_band_eV": 0.0}, "structure": {"cell": {"a": 4.37, "c": 23.75}, "sites": [["Rb", "3a", 0, 0, 0], ["Pr", "3b", 0, 0, 0.5], ["Se", "6c", 0, 0, 0.2351]], "relaxed_in": "r²SCAN+rVV10", "starting_structure": "a measured one from the Crystallography Open Database"}, "ground_state": {"method": "r²SCAN+rVV10", "program": "our DFT code", "energy_above_hull_meV_per_atom": 0, "magnetic_order_without_4f_moments": "none"}, "notes_on_the_results": {"notes": ["Two bands meet at the valence top."]}, "run_times": {"this_property": ["Our DFT code, r²SCAN+rVV10 single point with band energies, 4 runs (4 atoms, 81 k-points): from 8 s (bands at 50 k-points) to 14 s (bands at 230 k-points) on 4 vCPUs (AMD EPYC), summing to 45 s.", "Our DFT code, r²SCAN+rVV10 single point with band energies, 2 runs (4 atoms, 81 k-points, bands at 320 k-points): 7 s each on 16 vCPUs (AMD EPYC).", "BoltzTraP2, band interpolation and Boltzmann transport (4 atoms, 4 bands, 708 irreducible k-points): 32 s on 4 vCPUs (Intel Xeon).", "Together these used 8.9 vCPU-minutes."]}}